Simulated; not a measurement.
{"formula": "HgVCl2", "space_group": "P-3m1", "property": "band gap", "method": {"name": "HSE06, without phonons or spin–orbit coupling, but for the values that name the coupling", "program": "dft", "known_error": "In our tests on 44 magnetic insulators of 3d metals, HSE06 missed the measured gap, mostly an edge of absorption, by 0.7 eV on average, and was usually too wide."}, "notes": ["Whether the gap is direct is judged in the zone of the magnetic cell, which is 4 times as large as the crystal's primitive cell and folds its bands.", "HSE06 can hold up moments and open a false gap in a compound that is really a metal, as many with one d electron or a mixed valence are.", "That is with the moments along c, and is only an estimate, since a magnet's band edges may be other states in the two methods.", "The remaining notes are on the crystal's structure and ground state.", "r²SCAN+U+rVV10 can choose the wrong magnetic order, or give one to a crystal that really has none."], "caution": "The crystal's structure or ground state is in some doubt; see the notes after the results.", "structure": {"cell": {"a": 3.535, "c": 9.086}, "sites": [["Hg", "1a", 0, 0, 0], ["V", "1b", 0, 0, 0.5], ["Cl", "2d", "1/3", "2/3", 0.3445]], "relaxed_in": "r²SCAN+U+rVV10 (U = 1 eV on V)", "starting_structure": "a calculated one from the Alexandria database"}, "values": {"band_gap_eV": 2.04, "gap_type": "indirect", "least_direct_gap_eV": 2.41, "band_gap_with_spin_orbit_eV": 1.91, "sizes_of_the_largest_moments_within_atomic_spheres_μB": {"V": 2.47}}, "ground_state": {"method": "r²SCAN+U+rVV10", "program": "dft", "energy_above_hull_meV_per_atom": 61, "band_gap_eV": 1.97, "band_gap_with_spin_orbit_eV": 1.84, "magnetic_order": "antiferromagnetic"}, "notes_on_the_results": {"notes": ["The gap with spin–orbit coupling is HSE06's, less the 0.13 eV that the coupling takes from the gap in r²SCAN+U+rVV10 on this structure.", "The remaining notes are on the crystal's structure and ground state.", "A non-collinear magnetic order, of which none was calculated, is likely to be lower.", "In its magnetic order, a distortion strains the crystal by up to 0.6% and shifts atoms by up to 0.04 Å, which is averaged out in the structure that is given."]}, "run_times": {"this_property": ["HSE06 single point with band energies (16 atoms, 24 k-points, bands at 5 k-points, spin-polarised): 68 s on 16 vCPUs (Intel Xeon).", "PBEsol+U single point (16 atoms, 9 k-points, spin-polarised): 10 s on 4 vCPUs (Intel Xeon).", "HSE06 single point (16 atoms, 24 k-points, spin-polarised): 29 s on 16 vCPUs (AMD EPYC).", "Together these used 27 vCPU-minutes."]}}